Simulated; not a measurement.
{"formula": "Sc6SiS5", "space_group": "C2/m", "property": "surface energy and work function", "of": {"face": "(0 1 0)", "termination": "Sc2S2, with Sc2SiS at 1.85 Å beneath it as cut"}, "method": {"name": "r²SCAN on a slab", "program": "dft", "known_error": "In our r²SCAN tests, work functions were 0.2 eV too low on average and up to 0.7 (37 faces of 16 crystals), and five elements' mean surface energies within 21% of measurement; compounds' are untested."}, "notes": ["The surface stress is rough: in our test on one face of a metal, it went from 0.8 to 1.9 N/m with the mesh and the thickness.", "The cut breaks 20.4 Sc–S (2.64 to 2.66 Å) bonds per nm², for the two new faces together.", "The slab is bare and stoichiometric. A learned potential (PET-OMat) chose its cut and starting positions, from which r²SCAN relaxed it. A reconstruction may have been missed, and no other thickness was tried."], "structure": {"cell": {"a": 6.442, "b": 11.165, "c": 6.446, "beta": 109.47}, "sites": [["Sc", "4i", 0.2467, 0, 0.7549], ["Sc", "8j", 0.2464, 0.1638, 0.247], ["Si", "2a", 0, 0, 0], ["S", "2d", 0, 0.5, 0.5], ["S", "4g", 0, 0.3332, 0], ["S", "4h", 0, 0.1681, 0.5]], "relaxed_in": "r²SCAN", "starting_structure": "a calculated one from the Alexandria database", "slab": {"atoms": 24, "thickness_A": 11.2, "surface_cell": {"a": 6.44, "b": 6.45, "gamma": 109.5}}}, "values": {"surface_energy_J_per_m2": 1.11, "work_function_eV": 2.87, "tensile_surface_stress_averaged_over_directions_N_per_m": 1.2, "outer_atoms_move_out_from_slab_middle_A": {"Sc": -0.17, "S": 0.06}}, "ground_state": {"method": "r²SCAN", "program": "dft", "energy_above_hull_meV_per_atom": 3, "magnetic_order": "none"}, "run_times": {"this_property": ["The learned potential PET-OMat, first guess at the structure, which DFT may not use (12 atoms): 11 s on 4 vCPUs (AMD EPYC).", "The learned potential PET-OMat, screening and relaxations of candidate slabs, 3 runs (at most 112 atoms): from 23 s (1 face) to 3.5 min (17 faces) on 16 vCPUs, summing to 4.3 min.", "r²SCAN relaxation in a fixed cell, 3 runs (cell with vacuum): from 22 s (24 atoms, 36 k-points, 5 steps) to 52 s (48 atoms, 20 k-points, 4 steps) on 16 vCPUs (AMD EPYC), summing to 1.7 min.", "r²SCAN single point, 4 runs: from 28 s (12 atoms, 972 k-points) to 62 s (48 atoms, 42 k-points, cell with vacuum) on 16 vCPUs (AMD EPYC), summing to 2.6 min.", "r²SCAN single point (12 atoms, 1,050 k-points): 52 s on 16 vCPUs (Intel Xeon).", "r²SCAN single point (12 atoms, 1,000 k-points): 3 s on one H100 GPU.", "Together these used 2.5 vCPU-hours and 3 s of an H100.", "These runs were for 3 cuts of its faces together."]}}